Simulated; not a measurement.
{"formula": "KNa2YSi6O15", "space_group": "Imma", "property": "point defect", "of": {"defect": "Na vacancy"}, "method": {"name": "DD-RSH-CAM supercell at one k-point, with the atoms held where r²SCAN left them after a search in PBEsol, and corrected for its size", "program": "VASP 6.6.1, with our DFT code for the band gap and the permittivities, and pydefect 0.10.1 for the correction"}, "notes": ["Charges from +1 to −1 were calculated, in a supercell of 100 atoms whose images lie 10.1 Å apart. There, at one mean-value k-point, away from Γ, VASP relaxed six defect structures with PBEsol, and then, with r²SCAN, the best at each charge that the defect held. A relaxation stops, often at its first step in the second functional, once it is predicted to gain under 4 meV more in the first or 8 meV in the second, and that gain is counted. One that runs out of steps may have up to 50 meV left. The size correction (after Kumagai and Oba) uses a static permittivity of 5.8 to 7.6 by axis.", "In our tests on nine oxides of Zn, Cd or main-group metals, DD-RSH-CAM's gap was always wider than the measured one, by 0.7 eV on average. So this gap may be too wide, and levels may lie nearer one edge or both than is given.", "The remaining notes are on the crystal's structure and ground state.", "The gap in r²SCAN is typically 20 to 30% too narrow, by our tests."], "caution": "Some of these results are doubtful; see the notes after them.", "structure": {"cell": {"a": 8.567, "b": 14.973, "c": 10.611}, "sites": [["K", "4e", 0, 0.25, 0.1803], ["Na", "8g", 0.25, 0.508, 0.25], ["Y", "4a", 0, 0, 0], ["Si", "8h", 0, 0.15, 0.7154], ["Si", "16j", 0.1722, 0.1456, 0.4686], ["O", "4e", 0, 0.25, 0.7749], ["O", "8h", 0, 0.0724, 0.8163], ["O", "8h", 0, 0.1202, 0.408], ["O", "8i", 0.2043, 0.25, 0.429], ["O", "16j", 0.1526, 0.1391, 0.6218], ["O", "16j", 0.1906, 0.0862, 0.0847]], "relaxed_in": "r²SCAN", "starting_structure": "a calculated one from the Materials Project"}, "values": {"host_band_gap_eV": 9.59, "stable_charges": [0, -1], "further_charges_may_be_stable": true, "transition_levels": [{"charges": "0/-1", "above_valence_band_eV": 3.06, "below_conduction_band_eV": 6.53}]}, "ground_state": {"method": "r²SCAN", "program": "our DFT code", "energy_above_hull_meV_per_atom": 0, "magnetic_order": "none"}, "notes_on_the_results": {"notes": ["VASP then ran DD-RSH-CAM on three of the defect's structures and on the perfect cell, with the atoms held. Those are the states that were stable in r²SCAN or might become so, and the hybrid hasn't tested any other charge. The valence-band top is the perfect cell's highest level, moved by r²SCAN's step from its k-point to the true top, and the gap of 9.6 eV is DD-RSH-CAM's by our DFT code. DD-RSH-CAM's share of exact exchange falls from 100% at short range to 41% at long range, which is the inverse of the crystal's electronic permittivity, and is half way between at 0.4 Å.", "As the Fermi level rises through the gap, the defect's charge goes from 0 to −1. (0/−1) lies 3.06 eV above the valence-band top and 6.53 eV below the conduction-band bottom. No positive state was found to be stable in the gap (but no starting structure put a second hole into the first one's distortion).", "Counting from the valence-band top, the study from r²SCAN's energies, in HSE06's gap of 6.7 eV, has (0/−1) at 1.88 eV. That puts (0/−1) 4.83 eV below HSE06's conduction-band bottom. That study's energy at a charge of 0 isn't plain r²SCAN's, whose self-interaction tends to spread a carrier. The trapped hole's energy is taken from its orbital, as calculated in the same structure without that carrier.", "At a charge of −1, its 6 nearest O (at first 2.31 to 2.53 Å away) move about 0.1 Å outwards. At a charge of 0, with one unpaired electron and 90% of the atoms' spin on one O, its 6 nearest O (at first 2.31 to 2.53 Å away) move about 0.1 Å outwards.", "At a charge of 0, DD-RSH-CAM leaves a force of 1.5 eV/Å, net of any in the perfect cell, on an atom, so that state might gain up to some tenths of an eV by relaxing. With self-interaction taken out, the study in r²SCAN traps a hole 1.88 eV from the valence-band top, at a charge of 0. Methods can differ by half an eV or more on such a carrier, even on one structure."], "on_the_method": {"known_error": "This sort of defect wasn't checked systematically, but donors' levels deeper than 0.1 eV were 0.4 eV from measured ones on average, and anion vacancies' 0.2 eV."}}, "run_times": {"this_property": ["Our DFT code, r²SCAN DFPT permittivity and Born charges with their ground state (50 atoms, 16 k-points, further k-points of its own for the field's response): 48 s on 16 vCPUs (Intel Xeon).", "Our DFT code, RPA@r²SCAN dielectric matrix at one q-point with its ground state (50 atoms, 1 k-point, 2,839 empty bands, 100 eV screening cutoff): 2.4 min on 16 vCPUs (Intel Xeon).", "Our DFT code, DD-RSH-CAM single point (50 atoms, 16 k-points): 98 s on 32 vCPUs (AMD EPYC).", "Our DFT code, DD-RSH-CAM's screened stand-in single point with band energies (50 atoms, 16 k-points, bands at 2 k-points): 4.2 min on 32 vCPUs (Intel Xeon).", "Our DFT code, r²SCAN single point (50 atoms, 16 k-points): 23 s on 4 vCPUs (AMD EPYC).", "Our DFT code, HSE06 single point with band energies (50 atoms, 16 k-points, bands at 2 k-points): 3.1 min on 32 vCPUs (AMD EPYC).", "Our DFT code, r²SCAN single point with band energies (50 atoms, 36 k-points, bands at 4 k-points): 26 s on 16 vCPUs (AMD EPYC).", "Our DFT code, r²SCAN DFPT Γ-point phonons, permittivity and Born charges with their ground state (50 atoms, 16 k-points, further k-points of its own for the field's response): 2.2 min on 16 vCPUs (AMD EPYC).", "pydefect, finite-size charge corrections, 13 runs: 2 to 4 s each on 4 vCPUs, summing to 38 s.", "Its runs, timed or not, include those on the perfect crystal, and the semilocal search for the defect's structures."]}}